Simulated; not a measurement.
{"formula": "Ti4CuInN2", "space_group": "P-6m2", "property": "relaxed structure and formation energy", "method": {"name": "r²SCAN", "program": "dft", "known_error": "On compounds other than oxides and halides in our tests, it missed measured formation enthalpies by 0.06 eV per atom and volumes by 1.6% on average. Its competing phases and elements may have used any of our builds. Put on one zero, their energies agreed within 0.13 meV per atom in nine of ten, but about one magnetic run in fifty ended in another state."}, "notes": ["A learned potential took the relaxation's first steps, and DFT finished it. No distortion of lower symmetry was looked for, except any that an order of spins or orbitals brings, so the crystal may be unstable against one.", "The hull is built from a list of measured and predicted phases of these elements, in the same method. Most of those were relaxed by a learned potential and then loosely by DFT, which in a few left the potential's cell as it was.", "In our tests the cohesive energies of 22 transition metals missed by 0.4 eV per atom on average, and a compound carries its elements' errors in proportion.", "The states at the Fermi level are averaged over about 0.1 eV.", "A label such as Ti1 counts that element's sites, in the structure's order.", "Our list of phases has no other structure of this formula, so none was compared."], "values": {"formation_energy_eV_per_atom": -1.093, "energy_above_hull_meV_per_atom": 62, "cohesive_energy_eV_per_atom": 5.42, "band_gap_eV": 0.0, "states_at_fermi_level_per_eV_per_atom": 0.55, "unenhanced_sommerfeld_coefficient_mJ_per_K2_per_mol_of_atoms": 1.29, "density_g_per_cm3": 6.19, "volume_Å3_per_atom": 13.35, "magnetic_order": "none", "dimensions_of_bonding": 3, "is_polar": false, "nearest_neighbours_Å": {"Ti–N": 2.08, "Ti–Cu": 2.7, "Ti–In": 2.97}, "neighbours": {"Ti1": "3 N at 2.08 Å, 9 Ti (3 at 2.86 and 6 at 3.03 Å) and 3 In at 2.97 Å", "Ti2": "3 N at 2.09 Å, 3 Cu at 2.70 Å and 9 Ti (3 at 2.86 and 6 at 3.03 Å)", "Cu": "6 Ti at 2.70 Å and 6 Cu at 3.03 Å [anticuboctahedron]", "In": "6 Ti at 2.97 Å and 6 In at 3.03 Å [anticuboctahedron]", "N": "6 Ti (3 at 2.08 and 3 at 2.09 Å) [NTi₆ octahedron, angles 87 to 93°]"}, "lowest_mixture_of_other_formulas": [{"formula": "Ti2InN", "space_group": "P6_3/mmc", "share_of_atoms": 0.5, "formation_energy_eV_per_atom": -1.21, "structure_is_from": "the Materials Project"}, {"formula": "Ti4CuN2", "space_group": "Cmcm", "share_of_atoms": 0.356, "formation_energy_eV_per_atom": -1.253, "structure_is_from": "Alexandria"}, {"formula": "TiCu4", "space_group": "Pnma", "share_of_atoms": 0.093, "formation_energy_eV_per_atom": -0.091, "structure_is_from": "the Materials Project"}, {"formula": "Ti6N5", "space_group": "C2/m", "share_of_atoms": 0.051, "formation_energy_eV_per_atom": -1.854, "structure_is_from": "Alexandria"}], "energy_above_that_mixture_meV_per_atom": 62}, "structure": {"cell": {"a": 3.028, "c": 13.449}, "sites": [["Ti", "2g", 0, 0, 0.3215], ["Ti", "2h", "1/3", "2/3", 0.1531], ["Cu", "1a", 0, 0, 0], ["In", "1d", "1/3", "2/3", 0.5], ["N", "2i", "2/3", "1/3", 0.2379]], "relaxed_in": "r²SCAN", "before_relaxation": {"source": "a calculated one from the Open Quantum Materials Database", "space_group": "P-6m2", "cell": {"a": 3.032, "c": 13.486}, "sites": [["Ti", "2g", 0, 0, 0.3224], ["Ti", "2h", "1/3", "2/3", 0.1532], ["Cu", "1a", 0, 0, 0], ["In", "1d", "1/3", "2/3", 0.5], ["N", "2i", "2/3", "1/3", 0.2382]]}}, "notes_on_the_results": {"notes": ["Through its 3 N, each Ti shares edges with 3 Ti, and corners with 9 Ti (Ti–N–Ti 93 to 180°). That count leaves out Cu and In.", "The formation energy is relative to ω-Ti (lower in r²SCAN than its usual form), fcc Cu, tetragonal In and N₂ molecules.", "No lower state came from starting with parallel or opposed spins."]}, "run_times": {"relaxation_and_ground_state": ["The learned potential PET-MAD, first guess at the structure, which DFT may not use (8 atoms): 15 s on 4 vCPUs (Intel Xeon).", "r²SCAN single point, 10 runs (8 atoms): from 4 s (432 k-points, light settings) to 10 s (1,024 k-points) on 4 vCPUs (AMD EPYC), summing to 77 s.", "r²SCAN single point, 2 runs (16 atoms, 288 k-points, spin-polarised, light settings): 18 s each on 16 vCPUs (AMD EPYC).", "r²SCAN relaxation (8 atoms, 432 k-points, 6 steps): 10 s on 4 vCPUs (AMD EPYC).", "r²SCAN relaxation (8 atoms, 1,024 k-points, 5 steps): 13 s on 16 vCPUs (AMD EPYC).", "r²SCAN single point with band energies (8 atoms, 507 k-points, bands at 174 k-points): 14 s on 4 vCPUs (AMD EPYC).", "Together these used 21 vCPU-minutes."]}}